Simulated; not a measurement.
{"formula": "Tl2MgO4", "space_group": "Imma", "property": "band gap", "method": {"name": "HSE06, without phonons or spin–orbit coupling, but for the values that name the coupling", "program": "dft", "known_error": "In our tests on 27 semiconductors to which it gave under 1 eV, HSE06 missed the measured gap by 0.2 eV on average."}, "notes": ["The change that spin–orbit coupling makes to the gap is from HSE06 made self-consistent with it."], "caution": "The crystal's structure or ground state is in some doubt; see the notes after the results.", "values": {"band_gap_eV": 0.94, "gap_type": "direct", "valence_top_at": "Γ", "conduction_bottom_at": "Γ", "least_direct_gap_eV": 0.94, "band_gap_with_spin_orbit_eV": 0.93, "least_direct_gap_with_spin_orbit_eV": 0.93}, "structure": {"cell": {"a": 6.416, "b": 6.56, "c": 9.126}, "sites": [["Tl", "4a", 0, 0, 0], ["Tl", "4e", 0, 0.25, 0.6328], ["Mg", "4c", 0.25, 0.25, 0.25], ["O", "8h", 0, 0.033, 0.2454], ["O", "8i", 0.2396, 0.25, 0.0199]], "relaxed_in": "r²SCAN", "starting_structure": "a calculated one from the Alexandria database"}, "ground_state": {"method": "r²SCAN", "program": "dft", "energy_above_hull_meV_per_atom": 33, "band_gap_eV": 0.16, "band_gap_with_spin_orbit_eV": 0.16, "magnetic_order": "none"}, "notes_on_the_results": {"notes": ["The coupling changes the ground state's gap by at most a third, and on average narrows its direct gaps by under a third of the least one, so the bands are taken not to be inverted by it.", "The remaining notes are on the crystal's structure and ground state.", "Learned potentials relaxed some other structures of this formula and put them higher, and DFT didn't calculate them, so one may still be lower."]}, "run_times": {"this_property": ["HSE06 single point with band energies, 2 runs (14 atoms, 75 k-points): 25 s (bands at 4 k-points) and 40 s (bands at 7 k-points) on 16 vCPUs (Intel Xeon).", "HSE06+SOC single point with band energies, 2 runs (14 atoms, 75 k-points): 78 s (bands at 1 k-point) and 1.9 min (bands at 4 k-points) on 32 vCPUs (Intel Xeon).", "Together these used 2.0 vCPU-hours."]}}